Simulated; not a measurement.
{"formula": "Sr2LaInSe5", "space_group": "Cmc2_1", "property": "effective masses", "method": {"name": "r²SCAN+rVV10 without spin–orbit coupling or phonons, as the bare bands' conductivity masses, averaged over each edge's carriers at 300 K", "program": "The DFT code and BoltzTraP2 26.3.1", "known_error": "In our tests against HSE06 with spin–orbit coupling, r²SCAN's mean masses were 8% off for the electrons of 12 semiconductors and 13% off for the holes of nine, which were mostly too light."}, "notes": ["A carrier's mass is the harmonic mean over directions.", "The distance to the next band is the least at one k-point, among the states within 0.1 eV of the edge.", "Spin–orbit coupling on its heavy atoms can change the masses markedly.", "The remaining notes are on the crystal's structure and ground state.", "The gap in r²SCAN+rVV10 is typically 20 to 30% too narrow, by our tests."], "structure": {"cell": {"a": 4.26, "b": 18.636, "c": 12.938}, "sites": [["Sr", "4a", 0, 0.1127, 0], ["Sr", "4a", 0, 0.1277, 0.3663], ["La", "4a", 0, 0.2123, 0.664], ["In", "4a", 0, 0.4541, 0.2388], ["Se", "4a", 0, 0.0463, 0.6223], ["Se", "4a", 0, 0.2888, 0.0062], ["Se", "4a", 0, 0.3193, 0.3234], ["Se", "4a", 0, 0.3677, 0.6802], ["Se", "4a", 0, 0.4933, 0.9181]], "relaxed_in": "r²SCAN+rVV10", "starting_structure": "a calculated one from the Alexandria database"}, "values": {"electron_mass_mₑ": 0.27, "electron_masses_by_direction_mₑ": {"along a": 0.17, "along c": 0.28, "along b": 0.62}, "electron_density_of_states_mass_mₑ": 0.29, "effective_density_of_conduction_states_at_300_K_per_cm3": 3.9e+18, "conduction_bottom_at": "Γ", "distance_to_the_next_conduction_band_eV": 0.47, "hole_mass_mₑ": 1.7, "hole_masses_by_direction_mₑ": {"along b": 0.77, "along a": 2.8, "along c": 12}, "hole_density_of_states_mass_mₑ": 3.9, "effective_density_of_valence_states_at_300_K_per_cm3": 2e+20, "valence_top_at": "Γ", "distance_to_the_next_valence_band_eV": 0.0}, "ground_state": {"method": "r²SCAN+rVV10", "program": "dft", "energy_above_hull_meV_per_atom": 39, "magnetic_order": "none"}, "notes_on_the_results": {"notes": ["Two bands meet at the valence top, to within 5 meV."]}, "run_times": {"this_property": ["r²SCAN+rVV10 single point with band energies, 6 runs (18 atoms, 20 k-points): from 19 s (bands at 28 k-points) to 2.6 min (bands at 320 k-points) on 16 vCPUs (AMD EPYC), summing to 9.6 min.", "r²SCAN+rVV10 single point with band energies (18 atoms, 20 k-points, bands at 1 k-point): 19 s on 4 vCPUs (AMD EPYC).", "BoltzTraP2, band interpolation and Boltzmann transport (18 atoms, 8 bands, 549 irreducible k-points): 17 s on 4 vCPUs (AMD EPYC).", "Together these used 2.6 vCPU-hours."]}}